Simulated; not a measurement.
{"material": "amorphous Al₇₉La₁₆Ti₅ oxide", "nominal_atomic_percent": {"Al": 31.29, "La": 6.34, "O": 60.4, "Ti": 1.98}, "how_its_cells_were_made": "The learned potential PET-MAD-S 1.6 cooled 6 melts of about 101 atoms (starting temperature 3100 to 3400 K) at 68 to 76 K/ps, with its pressure corrected to DFT's, to 45% of their starting temperature, and then to 300 K in a few ps. VASP, in r²SCAN+rVV10 without spin, then relaxed each glass's atoms and volume at 0 K. Springs kept the hot anions from pairing. So fast a quench leaves more disorder than a real glass has, and the composition may really crystallise or unmix.", "cell": "Number 2 of 6. One cell's values scatter about the glass's.", "atoms_in_the_cell": {"Al": 31, "La": 7, "O": 61, "Ti": 2}, "structure": {"method": "A learned potential's quench, last relaxed in r²SCAN+rVV10 by our DFT code.", "cubic_cell_side_angstrom": 10.603, "positions_angstrom": {"Al": [[6.31, 0.81, 2.99], [2.52, 7.47, 1.15], [10.36, 3.15, 3.16], [3.54, 3.31, 5.45], [2.84, 7.78, 4.38], [7.86, 7.54, 5.57], [0.41, 8.81, 2.33], [4.06, 5.37, 1.42], [3.47, 5.66, 6.63], [2.72, 10.57, 1.03], [4.5, 9.65, 9.73], [8.08, 10.3, 6.55], [0.83, 9.11, 10.15], [5.02, 8.8, 2.38], [2.74, 2.78, 2.21], [5.88, 7.26, 0.32], [9.25, 3.01, 8.99], [8.12, 5.93, 9.35], [8.03, 7.23, 1.97], [9.05, 8.41, 8.47], [8.96, 5.57, 4.03], [2.57, 5.57, 9.06], [0.5, 10.24, 7.81], [6.54, 1.61, 8.57], [5.48, 4.63, 9.19], [4.86, 1.85, 0.21], [8.82, 9.71, 3.59], [10.19, 2.01, 6.12], [1.87, 5.05, 3.81], [5.98, 7.3, 7.72], [2.79, 8.33, 7.46]], "La": [[7.11, 3.91, 1.5], [9.41, 0.76, 0.53], [1.87, 2.29, 8.78], [1.81, 0.41, 4.47], [4.87, 10.35, 5.96], [0.25, 5.49, 6.84], [0.21, 4.99, 0.6]], "O": [[9.07, 2.83, 2.04], [5.43, 5.18, 2.78], [8.61, 1.3, 5.88], [9.38, 6.66, 5.42], [9.25, 8.4, 2.44], [6.21, 1.83, 4.48], [4.57, 7.61, 4.0], [5.27, 10.1, 3.57], [6.63, 0.28, 7.27], [2.34, 4.1, 6.49], [7.53, 8.28, 7.46], [3.6, 1.62, 5.83], [5.8, 3.0, 9.73], [8.6, 4.37, 9.89], [10.54, 2.63, 10.1], [1.14, 4.6, 9.06], [2.2, 6.57, 7.67], [2.62, 8.97, 5.69], [2.79, 1.05, 2.49], [0.84, 10.19, 1.23], [1.09, 3.31, 1.99], [2.63, 8.99, 10.53], [6.44, 6.64, 6.01], [9.58, 9.13, 9.96], [5.95, 1.84, 1.63], [2.28, 6.26, 5.07], [3.13, 1.34, 10.51], [8.1, 4.1, 4.67], [4.32, 7.32, 7.02], [9.9, 3.26, 7.34], [0.86, 0.97, 6.76], [2.75, 6.03, 0.05], [2.15, 8.48, 2.9], [7.69, 6.79, 0.2], [4.31, 7.36, 1.4], [8.2, 1.63, 9.2], [3.73, 9.72, 8.08], [1.16, 8.69, 8.24], [2.49, 5.84, 2.39], [3.99, 4.83, 8.33], [5.49, 8.12, 9.43], [7.96, 0.28, 2.69], [9.52, 9.72, 7.33], [3.86, 3.56, 1.13], [4.47, 9.95, 1.06], [0.09, 4.79, 3.97], [4.62, 4.8, 5.47], [0.18, 2.17, 4.51], [9.44, 6.68, 8.5], [7.92, 9.28, 5.07], [0.78, 0.29, 9.38], [6.58, 2.92, 7.22], [0.72, 7.62, 0.9], [2.82, 3.52, 3.85], [5.48, 0.59, 9.62], [5.43, 5.47, 0.16], [8.91, 5.63, 2.21], [6.62, 5.77, 8.46], [10.56, 9.87, 3.82], [6.56, 8.21, 1.75], [7.44, 6.77, 3.81]], "Ti": [[5.62, 6.11, 4.36], [7.3, 2.71, 5.59]]}}, "density": {"method": "The volume that VASP's r²SCAN+rVV10 gave after the learned potential's quench.", "known_error": "It was 4% from the measured density (root mean square) in 45 oxide glasses and dense films.", "g_per_cm3": 4.01}, "thermal_conductivity": {"method": "Calculated by the harmonic theory of Allen and Feldman, in r²SCAN+rVV10 without spin, by our plane-wave PAW DFT code. That relaxed the cell's atoms again at its volume, to 0.003 eV/Å, and found its force constants by perturbation theory, at 500 eV and Γ. They were interpolated to 4×4×4 wavevectors, with the long-ranged forces of the Born charges. A mode's diffusivity sums its couplings to the others by the heat flux, and we gave that sum's delta function a Gaussian's standard deviation of 1.4 meV, which is four spacings of the lower half of the modes. The modes have Bose–Einstein statistics, and the structure is frozen at every temperature. Anharmonicity, the long free paths of sound waves, any electrons' heat and a film's interfaces are left out.", "known_error": "It usually reads low, and it failed its check on films. For about 55 bulk oxide glasses at room temperature, it gave a median 0.8 of the measured value, and 0.65 to 1.1 for eight in ten. About a quarter of those were measured as diffusivities, which we multiplied by our own heat capacities. For 19 oxide and nitride films the median was 0.8 too, but that range was 0.5 to 1.6, and it predicted the changes between one laboratory's films no better than assuming none. In–Zn and In–Ga–Zn oxides read 0.45 to 0.75, and no oxide of Hf or Zr could be checked. Other temperatures are nearly unchecked, and the cold values can be much lower still, as Si₃N₄'s was at 100 K.", "at_300_k_w_per_m_k": 1.14, "along_x_y_and_z_at_300_k_w_per_m_k": [1.09, 1.17, 1.16], "by_temperature_w_per_m_k": {"100 K": 0.464, "150 K": 0.71, "200 K": 0.898, "250 K": 1.04, "300 K": 1.14, "400 K": 1.27, "500 K": 1.35, "600 K": 1.39}}, "dielectric_response": {"method": "Perturbation theory in r²SCAN+rVV10 by our DFT code, on a shifted 2×2×2 mesh, with the ions' part from the harmonic modes at Γ. One soft mode can dominate that part in a cell.", "known_error": "These weren't themselves checked against measurements. In 356 oxide cells both constants were a median 2% above those of a method in VASP, whose static constant erred by about 25% against measured oxides. That one was 1.6 to 1.8 times too high for five of nine films with much La or Zr, and only 0.4 to 0.6 of the four highest measured constants, those of Nb₂O₅, SrTa₂O₆, LaLuO₃ and a bismuth borate.", "electronic_dielectric_constant": 3.24, "static_dielectric_constant": 12.9, "mean_born_charges_e": {"Al": 2.81, "La": 4.0, "O": -2.02, "Ti": 3.92}}, "run_times": ["r²SCAN+rVV10 relaxation, perturbation theory with a field and Allen–Feldman sums in our DFT code (101 atoms): 412 s on 16 vCPUs (AMD EPYC)."]}